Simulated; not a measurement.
{"formula": "CsAuF6", "space_group": "R-3", "property": "point defect", "of": {"defect": "Cs vacancy"}, "method": {"name": "r²SCAN supercell at one k-point, searched from several starting structures in PBEsol, corrected for its size, and set against HSE06's band edges", "program": "VASP 6.6.1, with our DFT code for the band edges and the permittivity, and pydefect 0.10.1 for the correction"}, "notes": ["Charges from +1 to −1 were calculated, in a supercell of 48 atoms whose images lie 9.5 Å apart. There, at one mean-value k-point, away from Γ, VASP relaxed six defect structures with PBEsol, and then, with r²SCAN, the best at each charge that the defect held. A relaxation stops, often at its first step in the second functional, once it is predicted to gain under 4 meV more in the first or 8 meV in the second, and that gain is counted. One that runs out of steps may have up to 50 meV left. The size correction (after Kumagai and Oba) uses a static permittivity of 4.4 to 4.5 by axis.", "The band edges are HSE06's, by our DFT code, 4.6 eV apart. Aligned by the mean electrostatic potential, HSE06's valence-band top lies 1.22 eV below r²SCAN's, and its conduction-band bottom 0.52 eV above r²SCAN's, whose gap is 2.85 eV with the supercell's settings. These values leave out spin–orbit coupling, which narrows the ground state's gap by 0.13 eV. Unless it is said below, a deep level stays put while those edges move, so its depth changes by that edge's shift.", "The remaining notes are on the crystal's structure and ground state.", "In our tests on compounds of Rh, Ir, Pd, Pt or Au with oxygen or a halogen, the gap in r²SCAN was typically 30 to 50% narrower than HSE06's, which may itself be too wide.", "With spin–orbit coupling a gap in r²SCAN is usually too narrow, so it needn't be nearer the real one than the gap without."], "caution": "Some of these results are doubtful; see the notes after them.", "structure": {"cell": {"a": 7.864, "c": 7.968}, "sites": [["Cs", "3a", 0, 0, 0], ["Au", "3b", 0, 0, 0.5], ["F", "18f", 0.0496, 0.2165, 0.6411]], "relaxed_in": "r²SCAN", "starting_structure": "a calculated one from the Materials Cloud three-dimensional crystals database, as copied in the data set Massive Atomic Diversity"}, "values": {"stable_charges": null, "transition_levels": null, "formation_energy_with_fermi_level_at_valence_band_top_eV": null, "formation_energy_with_fermi_level_in_mid_gap_eV": null}, "ground_state": {"method": "r²SCAN", "program": "our DFT code", "energy_above_hull_meV_per_atom": 0, "magnetic_order": "none"}, "notes_on_the_results": {"notes": ["The defect's levels aren't settled, since at a charge of +1 a run didn't finish or didn't settle.", "The study goes on without counting those runs of the defect, so none of the numbers below is settled. As the Fermi level rises through the gap, the defect's charge goes from 0 to −1. (0/−1) lies 1.59 eV above the valence-band top and 3.00 eV below the conduction-band bottom: its hole traps itself on and around one Au (one with 6 F neighbours). That comes from the closed shell's own orbital, counted from the band edge, which avoids the self-interaction that spreads such a carrier. This level moves with that edge, so HSE06's shift is no part of its depth. In our tests a carrier that spreads this far over its neighbours came out 0.2 to 0.3 eV too deep in a cell of the usual size.", "At a charge of −1, its 12 nearest F (at first 3.11 to 3.25 Å away) move about 0.05 Å outwards. At a charge of 0 the defect has the trapped hole. 26% of its orbital is on one Au, with 66% in all on six F nearby. The Au's 6 bonds to F, of 1.92 Å, shorten by between 0.00 and 0.03 Å.", "Formation energy, not settled: 1.39 eV with the Fermi level in mid-gap (2.09 eV at the valence-band top and −0.91 eV at the conduction-band bottom), with a chemical potential, counted from the element at 0 K, of −6.16 eV for Cs, in equilibrium with solid CsAu₂F₇ from the Materials Project and solid CsAuF₄ from the Materials Project. By these energies the crystal can't form from F₂ at 1000 K and 1 bar (−1.09 eV for F), so the growth that needs the least of that gas is taken, whether or not it is the best. Under the conditions that favour it least, it costs 1.17 eV more. Where the energy is below zero, the defect would form until it had moved the Fermi level.", "At a charge of 0 the defect can capture an electron from the conduction-band bottom, which frees 3.00 eV. Its luminescence isn't settled, since its levels aren't, so these numbers are only for information. The atoms then move, by 7.2 amu^½ Å in mass-weighted distance, and give 0.56 eV to phonons, so the emission peaks at 2.44 eV. Of that relaxation, 0.33 eV is the correction for the cell's size, mostly for the ions' polarisation beyond it. The motion and its forces are only those within the cell. By the forces that set off that motion, the phonons' mean energy is 37 meV, and so the Huang–Rhys factor is 15. That makes the band 0.34 eV wide at half its height in the cold, and 0.43 eV at 300 K. The two states' parabolas cross 2.6 eV up, which is the classical barrier to capture without light. Any error in HSE06's gap passes into these energies.", "At a charge of +1 at least one starting structure didn't settle, or rearranged the whole cell, and is left out."], "on_the_method": {"known_error": "This sort of defect wasn't checked systematically, but donors' levels deeper than 0.1 eV were 0.4 eV from measured ones on average, and anion vacancies' 0.6 eV; formation energies were 0.5 eV off for Schottky and Frenkel pairs, nearly all in halides, and a like calculation of neutral oxygen vacancies was 0.8 eV off."}}, "run_times": {"this_property": ["Our DFT code, r²SCAN single point (8 atoms, 81 k-points): 7 s on 4 vCPUs (Intel Xeon).", "Our DFT code, HSE06 single point with band energies (8 atoms, 81 k-points, bands at 2 k-points): 3.7 min on 16 vCPUs (Intel Xeon).", "Our DFT code, r²SCAN single point with band energies (8 atoms, 162 k-points, bands at 4 k-points): 16 s on 4 vCPUs (Intel Xeon).", "Our DFT code, r²SCAN DFPT Γ-point phonons, permittivity and Born charges with their ground state (8 atoms, 5×5×5 k-mesh, further k-points of its own for the field's response): 16 s on 16 vCPUs (AMD EPYC).", "pydefect, finite-size charge corrections, 14 runs: 2 to 3 s each on 4 vCPUs, summing to 32 s.", "Its runs, timed or not, include those on the perfect crystal, and any on an element, but not those behind its hull of competing phases."]}}